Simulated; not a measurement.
{"formula": "La3Al2RhO9", "space_group": "P-3m1", "property": "relaxed structure and formation energy", "method": {"name": "r²SCAN", "program": "dft", "known_error": "On oxides and halides in our tests, it missed measured formation enthalpies by 0.07 eV per atom and volumes by 1% on average. Its competing phases and elements may have used any of our builds. Put on one zero, their energies agreed within 0.13 meV per atom in nine of ten, but about one magnetic run in fifty ended in another state."}, "notes": ["A learned potential took the relaxation's first steps, and DFT finished it. No distortion of lower symmetry was looked for, except any that an order of spins or orbitals brings, so the crystal may be unstable against one.", "The hull is built from a list of measured and predicted phases of these elements, in the same method. Most of those were relaxed by a learned potential and then loosely by DFT, which in a few left the potential's cell as it was.", "In our tests the cohesive energies of 22 transition metals missed by 0.4 eV per atom on average, and a compound carries its elements' errors in proportion.", "A label such as La1 counts that element's sites, in the structure's order.", "The formation energy is relative to double hcp La, fcc Al, fcc Rh and O₂ molecules.", "Our list of phases has no other structure of this formula, so none was compared.", "In our tests on compounds of Rh, Ir, Pd, Pt or Au with oxygen or a halogen, the gap in r²SCAN was typically 30 to 50% narrower than HSE06's, which may itself be too wide."], "structure": {"cell": {"a": 5.419, "c": 6.669}, "sites": [["La", "1a", 0, 0, 0], ["La", "2d", "1/3", "2/3", 0.3372], ["Al", "2d", "1/3", "2/3", 0.8431], ["Rh", "1b", 0, 0, 0.5], ["O", "3e", 0.5, 0, 0], ["O", "6i", 0.1722, 0.8278, 0.6757]], "relaxed_in": "r²SCAN", "before_relaxation": {"source": "a calculated one from the Alexandria database", "space_group": "P-3m1", "cell": {"a": 5.456, "c": 6.722}, "sites": [["La", "1a", 0, 0, 0], ["La", "2d", "1/3", "2/3", 0.3378], ["Al", "2d", "1/3", "2/3", 0.8441], ["Rh", "1b", 0, 0, 0.5], ["O", "3e", 0.5, 0, 0], ["O", "6i", 0.1724, 0.8276, 0.6764]]}}, "values": {"formation_energy_eV_per_atom": -3.165, "energy_above_hull_meV_per_atom": 43, "cohesive_energy_eV_per_atom": 6.5, "band_gap_eV": 2.43, "gap_is_direct": false, "least_direct_gap_eV": 2.44, "density_g_per_cm3": 7.03, "volume_Å3_per_atom": 11.31, "magnetic_order": "none", "dimensions_of_bonding": 3, "is_polar": false, "nearest_neighbours_Å": {"Al–O": 1.88, "Rh–O": 2.0, "La–O": 2.7}, "neighbours": {"La1": "12 O (6 at 2.70 and 6 at 2.71 Å) [LaO₁₂ cuboctahedron]", "La2": "12 O (6 at 2.71, 3 at 2.72 and 3 at 2.74 Å) [LaO₁₂ cuboctahedron]", "Al": "6 O at 1.88 Å [AlO₆ octahedron]", "Rh": "6 O at 2.00 Å [RhO₆ octahedron]", "O1": "2 Al at 1.88 Å (180° apart) and 4 La (2 at 2.71 and 2 at 2.74 Å)", "O2": "1 Al at 1.88 Å, 1 Rh at 2.00 Å (Al–O–Rh 180°) and 4 La (1 at 2.70, 2 at 2.71 and 1 at 2.72 Å)"}, "shortest_distances_of_other_pairs_Å": {"La–Al": 3.29, "La–Rh": 3.31, "Al–Al": 3.76, "La–La": 3.81, "Al–Rh": 3.88}, "lowest_mixture_of_other_formulas": [{"formula": "LaAlO3", "space_group": "R-3c", "share_of_atoms": 0.667, "formation_energy_eV_per_atom": -3.617, "structure_is_from": "the Materials Project"}, {"formula": "LaRhO3", "space_group": "Pnma", "share_of_atoms": 0.333, "formation_energy_eV_per_atom": -2.389, "structure_is_from": "the Materials Project"}], "energy_above_that_mixture_meV_per_atom": 43}, "notes_on_the_results": {"notes": ["Through its 12 O, La1 shares faces with 6 La, 6 Al and 2 Rh, and corners with 12 La. Through its 12 O, La2 shares faces with 6 La, 5 Al and 3 Rh, and corners with 12 La. Through its 6 O, Al shares faces with 8 La, and corners with 3 Al (Al–O–Al 180°) and 3 Rh. Through its 6 O, Rh shares faces with 8 La, and corners with 6 Al.", "No moments survive from a start with parallel spins.", "The band gap is indirect, from a point near k = (0.25, 0.21, 0.5) to L. The least direct gap lies at L. Here k is in the reciprocal axes of the conventional cell."]}, "run_times": {"relaxation_and_ground_state": ["The learned potential PET-MAD, first guess at the structure, which DFT may not use (15 atoms): 10 s on 4 vCPUs (AMD EPYC).", "r²SCAN single point, 2 runs (15 atoms): 10 s (72 k-points, spin-polarised) and 13 s (288 k-points) on 4 vCPUs (AMD EPYC).", "r²SCAN relaxation (15 atoms, 72 k-points, 5 steps): 12 s on 4 vCPUs (AMD EPYC).", "r²SCAN single point with band energies, 2 runs (15 atoms, 72 k-points): 9 s (bands at 23 k-points) and 13 s (bands at 60 k-points) on 4 vCPUs (AMD EPYC).", "Together these used 4.5 vCPU-minutes."]}}